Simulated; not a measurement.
{"formula": "Hg2CdTe2Se", "space_group": "Cmc2_1", "property": "plasma frequency and Fermi velocity", "method": {"name": "r²SCAN+rVV10", "program": "The DFT code and BoltzTraP2 26.3.1", "known_error": "In our tests on 28 metals, its plasma frequencies missed the measured ones by 13% in the median and were mostly too high, most of all in the magnets Fe and FeSn, at 1.7 and 2.6 times the measured."}, "caution": "Some of these results are doubtful; see the notes after them.", "structure": {"cell": {"a": 13.534, "b": 7.8, "c": 7.412}, "sites": [["Hg", "8b", 0.162, 0.1741, 0], ["Cd", "4a", 0, 0.3512, 0.4734], ["Te", "8b", 0.1625, 0.1696, 0.6183], ["Se", "4a", 0, 0.3384, 0.1166]], "relaxed_in": "r²SCAN+rVV10", "starting_structure": "a calculated one from the Alexandria database"}, "values": {"plasma_frequency_eV": null, "rms_fermi_velocity_1e5_m_per_s": null, "resistivity_times_mean_free_path_1e-16_ohm_m2": null}, "ground_state": {"method": "r²SCAN+rVV10", "program": "dft", "energy_above_hull_meV_per_atom": 36, "magnetic_order": "none"}, "notes_on_the_results": {"notes": ["The sums over the Fermi surface are at 300 K, without spin–orbit coupling. The plasma frequency is Drude's, unscreened. All electrons are taken to have one mean free path λ, which isn't calculated. Correlations that make electrons heavier are left out. The figures below failed a check, so they are only a guide, and aren't given as values.", "The plasma frequency is 0.12 eV along a, 0.11 along b and 0.10 along c, with a root mean square of 0.11. The root-mean-square velocity is 5.74 × 10⁵ m/s.", "The resistivity times λ is 26000 × 10⁻¹⁶ Ω m² along a, 30000 along b and 37000 along c, with a harmonic mean of 30000. A product of over 999 isn't given as a value, since it is only rough, and the k-mesh's noise can make it far too low.", "With under 0.02 states per eV and atom at the Fermi level the sums are unsure, since the k-meshes may miss or misjudge such small pockets of carriers. The valence and conduction bands overlap by next to nothing, if at all, so the number of carriers depends strongly on the temperature.", "These figures aren't quite converged: between the two densest k-meshes that were used, the lowest, the middle and the highest plasma frequency differ by 0.01, 0.00 and 0.00 eV, and their root mean square by 4%.", "A plasma frequency under 0.2 eV may be mostly the k-mesh's noise.", "A check of the slopes at some points suggests that the interpolation makes the plasma frequency about 4% too high.", "The remaining notes are on the crystal's structure and ground state.", "The ground state's bands, in r²SCAN+rVV10, touch or overlap only slightly, and that functional can close a real gap."]}, "run_times": {"this_property": ["r²SCAN+rVV10 single point with band energies, 21 runs (12 atoms, 120 k-points): from 22 s (bands at 42 k-points) to 6.0 min (bands at 1,791 k-points) on 16 vCPUs, summing to 49 min.", "BoltzTraP2, band interpolation and Boltzmann transport, 5 runs (12 atoms, 4 bands): from 2 s (100 irreducible k-points) to 15 s (1,679 irreducible k-points) on 4 vCPUs, summing to 25 s.", "BoltzTraP2, band interpolation and Boltzmann transport, 2 runs (12 atoms, 4 bands): 63 s (4,554 irreducible k-points) and 7.1 min (12,540 irreducible k-points) on 32 vCPUs.", "Together these used 17 vCPU-hours."]}}